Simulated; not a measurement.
{"formula": "Li3Np2TiS6", "space_group": "C2/m", "property": "orbital make-up of the electronic states", "method": {"name": "r²SCAN, with Löwdin's projections of the states", "program": "our DFT code", "known_error": "In our tests on 61 crystals, our DFT code and VASP agreed within 0.05 eV on a centre and 1 point on a share nine times in ten, but another choice of orbitals often changes a share by 10 to 60% of itself, and typically moves a centre by 0.1 eV, or by 0.3 for an early metal's d and 0.7 for a metal's p."}, "notes": ["Our DFT code projects the states on free atoms' orbitals, made orthogonal by Löwdin's method, and our own script averages over energy, so counts and shares are approximate.", "A shell's centre is the mean energy of the middle 80% of its filled states, over all its element's atoms, and its marks are the means around their 10% and 90% points. Its count includes its share of the bonds, so a formally empty shell has one too.", "In reality the 5f states of Np are much changed by spin–orbit coupling and by correlation, which are left out, so their figures are only a rough guide.", "The shares of the highest filled and the lowest empty state are means over any states that are degenerate with them. Those within 0.3 eV can differ, since a flatter band nearby can outweigh that state.", "The rest of the states lies in shells that aren't named, such as most elements' outer s, or in no orbital, as between the atoms. Most metals' empty p shells aren't projected on, so their neighbours' counts and shares take in part of that weight.", "The d shell of Np is wide enough to take in part of the neighbours' states, so its weight in the filled states can be too high.", "The remaining notes are on the crystal's structure and ground state.", "A partly filled 5f shell has several states in r²SCAN, and a calculation can end in one that is up to 0.1 eV per atom above the lowest, with another gap and another ranking of the magnetic orders.", "The ground state's moments on neptunium are the spins alone, without the orbital moments that spin–orbit coupling brings. The real moments on neptunium, and their order, may be quite different, or they may vanish.", "r²SCAN puts the filled 5f levels of neptunium too high and the empty ones too low, so the real gap may be much wider than r²SCAN's.", "The ground state's two gaps alone don't show whether spin–orbit coupling has inverted the bands.", "With spin–orbit coupling a gap in r²SCAN is usually too narrow, unless the bands are inverted, so it needn't be nearer the real one than the gap without.", "r²SCAN can choose the wrong magnetic order, or give one to a crystal that really has none."], "caution": "The crystal's structure or ground state is in some doubt; see the notes after the results.", "values": {"filled_shells": {"Np 6d": {"electrons_per_atom": 2.0, "centre_eV": null, "lower_mark_eV": null, "upper_mark_eV": -2.3}, "Np 5f": {"electrons_per_atom": 4.2, "centre_eV": -0.68, "lower_mark_eV": -2.4, "upper_mark_eV": -0.2}, "Ti 3d": {"electrons_per_atom": 2.6, "centre_eV": -2.4, "lower_mark_eV": -6.2, "upper_mark_eV": -0.1}, "S 3p": {"electrons_per_atom": 4.8, "centre_eV": -3.47, "lower_mark_eV": -4.8, "upper_mark_eV": -2.3}}, "shares_within_0.3_eV_of_the_valence_band_top_percent": {"Np 5f": 57, "Ti 3d": 26, "S 3p": 11, "Np 6d": 4, "the rest": 2}, "shares_within_0.3_eV_of_the_conduction_band_bottom_percent": {"Ti 3d": 54, "Np 6d": 18, "Np 5f": 12, "S 3p": 11, "the rest": 5}, "shares_of_the_highest_filled_state_percent": {"Np 5f": 75, "S 3p": 22, "Np 6d": 2, "the rest": 1}, "shares_of_the_lowest_empty_state_percent": {"Ti 3d": 48, "Np 6d": 27, "S 3p": 10, "Np 5f": 9, "the rest": 6}}, "structure": {"cell": {"a": 6.738, "b": 11.557, "c": 6.52, "beta": 109.13}, "sites": [["Li", "2a", 0, 0, 0], ["Li", "4g", 0, 0.3482, 0], ["Np", "4h", 0, 0.1719, 0.5], ["Ti", "2d", 0, 0.5, 0.5], ["S", "4i", 0.2727, 0, 0.7384], ["S", "8j", 0.2399, 0.3462, 0.7517]], "relaxed_in": "r²SCAN", "starting_structure": "a calculated one from the Alexandria database"}, "ground_state": {"method": "r²SCAN", "program": "our DFT code", "energy_above_hull_meV_per_atom": 51, "magnetic_order": "antiferromagnetic", "kind_of_order_is_decided_in_this_method": false}, "notes_on_the_results": {"notes": ["Part of Np 6d lies far down, among the s bands, which pull its lower mark down to −13.2 eV, and can pull its centre too, which comes out at −5.24 eV, so neither is given as a value.", "Energies are from the valence-band top, and states are counted down to −12 eV, or −17 for Np 6d, Ti 3d and S 3p. A shell may have gaps between its marks, so its centre is a mean and needn't be a level. Weight in a distant band can pull a mark far out, and the centre too.", "The remaining notes are on the crystal's structure and ground state.", "The magnetic order is undecided, since the lowest states are too close to rank with confidence.", "The gap depends on the order: in r²SCAN and on the same k-points, another state, with a net moment of 9.0 μB per formula unit, has a gap that is 0.12 eV narrower."]}, "run_times": {"this_property": ["Our DFT code, r²SCAN single point with density of states (24 atoms, 75 k-points, 500-point k-mesh for the density of states, spin-polarised): 1.9 min on 16 vCPUs (Intel Xeon)."]}}